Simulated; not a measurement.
{"formula": "RbK2IF8", "space_group": "I-4m2", "property": "spin–orbit splittings at the band edges", "method": {"name": "r²SCAN with spin–orbit coupling", "program": "dft", "known_error": "In our tests on 11 semiconductors with no atom heavier than tellurium, r²SCAN's split-off energies were typically 5% under the measured ones (in Carrier and Wei, arXiv:cond-mat/0403409), while its gaps are usually too narrow, and its spin splittings have had only one test against measurement (Sakano et al., arXiv:1205.3005)."}, "notes": ["The bands, and so the gap, were made self-consistent with spin–orbit coupling, with no atom moved.", "Coordinates of k are in the reciprocal axes of the conventional cell.", "The remaining notes are on the crystal's structure and ground state.", "The gap of a halide in r²SCAN is typically 25 to 35% too narrow, by our tests.", "With spin–orbit coupling a gap in r²SCAN is usually too narrow, so it needn't be nearer the real one than the gap without."], "values": {"r²SCAN_gap_without_the_coupling_eV": 4.58, "r²SCAN_gap_with_the_coupling_eV": 4.08, "valence_top_at": "zone-boundary point k = (0.5, 0.5, 0.5)", "conduction_bottom_at": "zone-boundary point k = (0, 0, 1)", "valence_spin_splitting_meV": 3, "conduction_split_off_energy_eV": 0.98, "conduction_spin_splitting_meV": 0, "conduction_spin_splitting_coefficient_α_eV_Å": "under 0.05"}, "structure": {"cell": {"a": 5.91, "c": 11.932}, "sites": [["Rb", "2a", 0, 0, 0], ["K", "2b", 0, 0, 0.5], ["K", "2c", 0, 0.5, 0.25], ["I", "2d", 0, 0.5, 0.75], ["F", "16j", 0.206, 0.2897, 0.6471]], "relaxed_in": "r²SCAN", "starting_structure": "a calculated one from the Alexandria database"}, "ground_state": {"method": "r²SCAN", "program": "dft", "energy_above_hull_meV_per_atom": 41, "magnetic_order": "none"}, "notes_on_the_results": {"notes": ["Without the coupling, the conduction edge at the zone-boundary point k = (0, 0, 1) has three levels within 292 meV. With it, the second pair of levels there lies 913 meV higher than the first, and the third 1.12 eV higher. That fits one threefold level which the crystal field has split, with a split-off energy of 984 meV, though the levels' orbitals weren't examined.", "Without the coupling, the valence edge isn't a threefold level that lies clear of the other bands, so it gets no split-off energy.", "Spins at the valence edge: the band's two branches lie 3.0 meV apart. The edge is a valley away from the k-points at which time reversal makes them meet, so it has no linear coefficient.", "Spins at the conduction edge: the band's two branches lie within 1 meV of each other. Near the zone-boundary point k = (0, 0, 1) they have no splitting that is linear in k, or one with a coefficient under 0.05 eV Å."]}, "run_times": {"this_property": ["r²SCAN+SOC single point with band energies (12 atoms, 75 k-points, with a search for the band edges over many further k-points): 32 s on 16 vCPUs (Intel Xeon)."]}}